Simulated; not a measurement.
{"formula": "Cu2GaBSe4", "space_group": "I-4", "property": "second-order optical susceptibility", "method": {"name": "r²SCAN perturbation theory to third order, for the electrons at low frequency with the ions held", "program": "The DFT code, with our own scripts for the figures over directions", "known_error": "In our tests on CdTe, ZnGeP₂, GaAs and ZnO, whose gaps in r²SCAN are under 1.5 eV, the largest entries were 1.2, 1.2, 1.35 and 3.2 times those measured with infrared light (ZnO's by Zu et al., arXiv:2304.14532), and a smaller entry was far rougher."}, "notes": ["The response has local fields but no excitons, and keeps r²SCAN's own gap, which is about 1.3 eV on its k-mesh, though a mesh can miss the band edges.", "d is half of χ⁽²⁾, in Voigt's notation with x, y and z along a, b and c. Symmetry, and Kleinman's at low frequency, gives the entries that aren't listed, and all change sign in the inverted crystal.", "A powder's d is Kurtz and Perry's root mean square over orientations, which ignores phase matching. The largest d is a size, without its sign.", "Copper's filled 3d levels lie too high in r²SCAN, which often makes the gap far too narrow, so the electrons' response may be several times too large.", "The remaining notes are on the crystal's structure and ground state.", "r²SCAN puts Cu's and Ag's filled d levels too high, so such a compound's gap is typically 0.6 to 1.1 eV too narrow, and can close."], "values": {"powder_d_pm_per_V": 44.2, "largest_d_with_pump_and_harmonic_polarised_alike_pm_per_V": 60.3, "light_polarised_for_that_d": "at θ = 55° from z and φ = 16° from x", "d_pm_per_V": {"d31": -44.0, "d14": -28.2}, "refractive_indices_for_light_polarised": {"across c": 2.998, "along c": 3.011}, "miller_ratio_pm_per_V": 0.086}, "structure": {"cell": {"a": 5.434, "c": 10.452}, "sites": [["Cu", "2a", 0, 0, 0], ["Cu", "2c", 0, 0.5, 0.25], ["Ga", "2b", 0, 0, 0.5], ["B", "2d", 0, 0.5, 0.75], ["Se", "8g", 0.2204, 0.2728, 0.8635]], "relaxed_in": "r²SCAN", "starting_structure": "a calculated one, made by putting other elements into a structure from the Materials Project or the Crystallography Open Database and relaxing it with the learned potential PET-OMat"}, "ground_state": {"method": "r²SCAN", "program": "dft", "energy_above_hull_meV_per_atom": 36, "magnetic_order": "none"}, "notes_on_the_results": {"notes": ["Miller's ratio is the powder's d over the cube of the mean linear susceptibility. The run bounds its own numerical error at 0.02 pm/V in an entry of d."]}, "run_times": {"this_property": ["r²SCAN DFPT Raman tensors and χ⁽²⁾ with their ground state (8 atoms, 5×5×5 k-mesh, 9×9×9 k-mesh for the density and further k-points of its own for the field's response): 5.9 min on 16 vCPUs (AMD EPYC)."]}}